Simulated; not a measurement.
{"formula": "TmNi2B2C", "space_group": "I4/mmm", "property": "relaxed structure and ground state", "method": {"name": "r²SCAN+rVV10", "program": "our DFT code", "in_general": "The crystal is relaxed with density functional theory in our DFT code, a plane-wave PAW code, using r²SCAN+rVV10, with spin. That is r²SCAN, a meta-GGA functional, with the nonlocal rVV10 term for dispersion forces. DFT starts from a learned potential's guess (PET-MAD or PET-OMat) where that lies near the starting structure, and from the starting structure too where the guess goes far. A few collinear magnetic orders are tried wherever a moment survives, and the relaxation keeps the starting symmetry unless such an order lowers it. All this is at 0 K, for perfectly ordered crystals, without zero-point energy, spin–orbit coupling or a Hubbard U.", "caveats": ["Holding 4f in the core leaves false steps in formation energy. Beyond La's own error against measurement, our sesquioxides in plain r²SCAN are bound too weakly by 0.4 eV for each Pr, 0.25 for Nd and 0.1 for Sm, and too strongly by up to 0.1 for Tb to Er and 0.2 for Tm.", "The steps are smaller in alloys. The energy above competing phases mostly cancels these steps. A frozen 4f shell overstates the lanthanides' contraction. In our r²SCAN tests against measured cells, insulators' volumes were typically 2% too large with Pr or Nd and 1 to 2% too small with Dy to Tm, against 0.5% too large with Y, La or Lu.", "Our PAW files hold the 4f electrons of Tm in the core, as those of a trivalent ion, so its 4f moments and levels are left out unless a method treats that shell by name."]}, "notes": ["Tm is calculated as trivalent, with its 4f electrons held in the core, so their moment and levels are left out. Its PAW file is pslibrary's, regenerated by Quantum ESPRESSO 7.5's atomic code with an added f projector that was set by agreement with VASP.", "Holding 4f in the core leaves false steps in formation energy. Beyond La's own error against measurement, our sesquioxides in plain r²SCAN are bound too weakly by 0.4 eV for each Pr, 0.25 for Nd and 0.1 for Sm, and too strongly by up to 0.1 for Tb to Er and 0.2 for Tm. Gd's and Lu's, with 4f in the valence, are 0.15 and 0.2 too weak on that scale. The steps are smaller in alloys. The energy above competing phases mostly cancels these steps. A frozen 4f shell overstates the lanthanides' contraction. In our r²SCAN tests against measured cells, insulators' volumes were typically 2% too large with Pr or Nd and 1 to 2% too small with Dy to Tm, against 0.5% too large with Y, La or Lu."], "values": {"volume_Å3_per_atom": 10.42, "density_g_per_cm3": 8.5, "band_gap_eV": 0.0, "magnetic_order_without_4f_moments": "none"}, "structure": {"cell": {"a": 3.455, "c": 10.474}, "sites": [["Tm", "2a", 0, 0, 0], ["Ni", "4d", 0, 0.5, 0.25], ["B", "4e", 0, 0, 0.3581], ["C", "2b", 0, 0, 0.5]], "relaxed_in": "r²SCAN+rVV10", "starting_structure": "a calculated one from the Materials Project", "before_relaxation": {"space_group": "I4/mmm", "cell": {"a": 3.493, "c": 10.482}, "sites": [["Tm", "2a", 0, 0, 0], ["Ni", "4d", 0, 0.5, 0.25], ["B", "4e", 0, 0, 0.358], ["C", "2b", 0, 0, 0.5]]}}, "notes_on_the_results": {"notes": ["Relaxed TmNi₂B₂C: space group I4/mmm, 6 atoms in the primitive cell, 10.42 Å³ per atom, 8.50 g/cm³", "Neighbours: Tm has 4 C at 2.44 Å, 8 B at 2.86 Å, 8 Ni at 3.14 Å and 4 Tm at 3.45 Å. Ni has 4 B at 2.07 Å, 4 Ni at 2.44 Å and 4 Tm at 3.14 Å [NiB₄ tetrahedron, angles 107 to 114°]. B has 1 C at 1.49 Å and 4 Ni at 2.07 Å. C has 2 B at 1.49 Å (180° apart) and 4 Tm at 2.44 Å.", "Formation energy: −0.600 eV per atom, from hcp Tm (space group P6_3/mmc; taken without spin, though weak 5d moments would lower it by about 25 meV per atom), ferromagnetic fcc Ni (space group Fm-3m), α-rhombohedral B (space group R-3m) and graphite (space group P6_3/mmc).", "Magnetism: no moments. No lower state came from starting with parallel or opposed spins. Tm's 4f moment is left out, since its 4f electrons are held in the core.", "Band gap (r²SCAN+rVV10): none, so it is a metal. The density of states at the Fermi level, averaged over about 0.1 eV, is 0.54 per eV per atom."]}, "run_times": {"this_calculation": ["Our DFT code, r²SCAN+rVV10 single point, 9 runs: from 6 s (6 atoms, 512 k-points, light settings) to 29 s (12 atoms, 256 k-points, spin-polarised, light settings) on 4 vCPUs, summing to 1.8 min.", "Our DFT code, r²SCAN+rVV10 single point, 2 runs (12 atoms, 256 k-points, spin-polarised, light settings): 7 to 12 s each on 16 vCPUs.", "Our DFT code, r²SCAN+rVV10 relaxation (6 atoms, 576 k-points, 6 steps): 16 s on 4 vCPUs (Intel Xeon).", "Our DFT code, r²SCAN+rVV10 single point with band energies (6 atoms, 800 k-points, bands at 278 k-points): 16 s on 4 vCPUs (Intel Xeon).", "Together these used 15 vCPU-minutes."]}}